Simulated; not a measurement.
{"formula": "SrAgAlSn2", "space_group": "I-4m2", "property": "Mössbauer parameters", "of": {"nucleus": "119Sn"}, "method": {"name": "r²SCAN", "program": "dft", "known_error": "In our tests its isomer shifts missed 27 measured ones by 0.12 mm/s on average, and its splittings were typically a quarter off, and too large for tin(II)."}, "notes": ["The parameters are for atoms at rest. Velocities are for the γ ray of 23.87 keV. The splitting has the sign of eQVzz, for the excited level's tabulated quadrupole moment Q of −132 mb (Stone, IAEA, INDC(NDS)-0833, 2021).", "The isomer shift is against CaSnO₃ or SnO₂, from the density at the nucleus by a straight line that is fitted to the measured shifts of 27 sites. How well it ranks similar crystals hasn't been tested.", "Spin–orbit coupling is left out, which can move the gradients at and beside Sn. In our tests it moved some heavy elements' by next to nothing, and Bi's in Bi₂Se₃ by over half.", "Where the asymmetry is near 1, the signs and Vzz's axis say little."], "structure": {"cell": {"a": 4.712, "c": 11.679}, "sites": [["Sr", "2a", 0, 0, 0], ["Ag", "2c", 0, 0.5, 0.25], ["Al", "2d", 0, 0.5, 0.75], ["Sn", "4e", 0, 0, 0.3785]], "relaxed_in": "r²SCAN", "starting_structure": "a calculated one from the Alexandria database"}, "values": {"sites": {"Sn": {"isomer_shift_mm_per_s": 1.85, "quadrupole_splitting_mm_per_s": -1.02, "Vzz_1e21_V_per_m2": 10.9, "asymmetry": 0.89, "Vzz_axis": "along c (towards a neighbouring Sn)"}}}, "ground_state": {"method": "r²SCAN", "program": "dft", "energy_above_hull_meV_per_atom": 68, "magnetic_order": "none"}, "notes_on_the_results": {"notes": ["By Löwdin's projections, Sn's valence shell holds 1.31 s and 3.05 p electrons, of which the p orbital along the axis of Vzz holds 0.87 electrons, and the two across it 1.09 each on average. These counts move charge from anions to cations, so they compare only between sites with like neighbours, and to about 0.03 electron. In our tests such counts followed large changes of a gradient, but not always those of about 10%. In a few test crystals an s electron was worth about +3.6 mm/s of shift, and a p electron −0.4."]}, "run_times": {"this_property": ["r²SCAN single point with electric field gradients, 2 runs (5 atoms): 25 s (1,600 k-points) and 37 s (3,087 k-points) on 4 vCPUs (AMD EPYC).", "r²SCAN single point (5 atoms, 864 k-points): 17 s on 4 vCPUs (AMD EPYC).", "Together these used 5.3 vCPU-minutes."]}}